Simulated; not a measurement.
{"formula": "BaCoF5", "space_group": "P2_12_12_1", "property": "band gap", "method": {"name": "HSE06, without phonons or spin–orbit coupling", "program": "dft", "known_error": "In our tests on 44 magnetic insulators of 3d metals, HSE06 missed the measured gap, mostly an edge of absorption, by 0.7 eV on average, and was usually too wide."}, "notes": ["Excitations within a partly filled d shell can absorb light far below this gap.", "Coordinates of k are in the reciprocal axes of the conventional cell.", "The remaining notes are on the crystal's structure and ground state.", "r²SCAN+U can choose the wrong magnetic order, or give one to a crystal that really has none."], "caution": "The crystal's structure or ground state is in some doubt; see the notes after the results.", "values": {"band_gap_eV": 4.27, "gap_type": "direct", "valence_top_at": "zone-boundary point k = (0.5, 0, 0)", "conduction_bottom_at": "zone-boundary point k = (0.5, 0, 0)", "least_direct_gap_eV": 4.27, "sizes_of_the_largest_moments_within_atomic_spheres_μB": {"Co": 3.15, "F": 0.15}}, "structure": {"cell": {"a": 4.99, "b": 5.618, "c": 14.033}, "sites": [["Ba", "4a", 0.2191, 0.1483, 0.1605], ["Co", "4a", 0.1854, 0.1373, 0.4156], ["F", "4a", 0.011, 0.8705, 0.0047], ["F", "4a", 0.0348, 0.8942, 0.4847], ["F", "4a", 0.1108, 0.6406, 0.1741], ["F", "4a", 0.1574, 0.0886, 0.8289], ["F", "4a", 0.1816, 0.6118, 0.8437]], "relaxed_in": "r²SCAN+U (U = 2.3 eV on Co)", "starting_structure": "a guess, made by putting other elements into another crystal's structure, and relaxing or resizing it with learned potentials"}, "ground_state": {"method": "r²SCAN+U", "program": "dft", "energy_above_hull_meV_per_atom": 0, "band_gap_eV": 2.65, "magnetic_order": "antiferromagnetic"}, "notes_on_the_results": {"notes": ["The remaining notes are on the crystal's structure and ground state.", "Learned potentials relaxed some other structures of this formula and put them higher, and DFT didn't calculate them, so one may still be lower."]}, "run_times": {"this_property": ["HSE06 single point with band energies (28 atoms, 18 k-points, bands at 6 k-points, spin-polarised): 2.6 min on 16 vCPUs (AMD EPYC)."]}}